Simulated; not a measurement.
{"material": "CuAl₂ on 6H-SiC(0001)", "family": "contacts to silicon carbide", "design": {"semiconductor": "6H-SiC", "face": "(0001)", "contact": "CuAl2"}, "name": "CuAl₂ on 6H-SiC(0001)", "semiconductor": "6H-SiC", "semiconductor_face": "(0001)", "contact": "CuAl2", "contact_structure": "relaxed from COD 9012196", "contact_space_group": "I4/mcm", "spin": "none, so any magnetic order is left out", "terminating_element": null, "segregated_element": null, "method": "Periodic cells of alternating semiconductor and contact, each with two interfaces and its own orientation of the contact, which takes the strain. The learned potential PET-MAD chose each cell's endings and arrangement. Our DFT code then relaxed all but the semiconductor's middle in r²SCAN (PAW, 480 eV). A barrier joins r²SCAN's Fermi level to the bulk's HSE06 band edges through the electrostatic potential in that middle, with spin–orbit coupling in the valence edge. It is the named face's, and the interface energy is the mean of that face's and the opposite one's. The interface energy is against the bulk semiconductor and the strained contact, whose strain energy is the learned potential's, at the chemical potentials given, which are in the middle of any range that is left free, and against the pure element for any added atoms. That with no reservoir has each cell at the potentials that favour it least, of those that the two crystals allow. A relaxation has settled once its forces are under 0.12 eV/Å and the next step promises under 0.03 eV, or once they are under 0.35 eV/Å and two steps have gained under 0.03 eV.", "check_against_measurements": {"summary": "This method failed its comparison with measurements on such contacts. Against 8 published barriers of cleanly laid or reacted contacts on bare 6H-SiC, it was 0.39 eV off (root mean square), and 0.18 eV too high on average. Seven more, on oxygen-covered 3C-SiC, were 0.71 eV too low. Over all 15, the difference between two contacts was 0.51 eV off, which is worse than the 0.41 eV of predicting none, and had the right sign in only 12 of 23 pairs that differ by 0.2 eV or more. Most compounds, and interface energies, are unchecked. The calculated gaps are 0.11 to 0.14 eV under the measured ones in Hara's thesis (Kyoto University). So these values are this method's, and aren't known to be a real contact's.", "properties": {}}, "notes": ["on this polar face the barrier is rough, as the potential's slope in the semiconductor's middle is followed in a straight line to the face", "every interface is clean and at 0 K; the search lets the outer 3 to 4 Å of each crystal mix, which for a reactive metal can take up most or all of the contact, as that may be only 11 Å thick", "the search is short and can miss the lowest arrangement, and the barriers have no image lowering or band bending", "the k-mesh is shifted to leave out the zone's centre, so states at a band's very edge aren't sampled; a negative barrier means that the Fermi level lies in the band, and its size is rough", "VASP supplied the band edges' small steps from the k-mesh to the true extrema, and the spin–orbit shift", "the search could add or remove outer atoms, so the element that meets the contact needn't be the one that usually ends this face"], "electron_barrier_eV": 1.19, "hole_barrier_eV": 1.72, "hse06_band_gap_eV": 2.91, "interface_energy_J_per_m2": 1.44, "interface_energy_with_no_reservoir_J_per_m2": 1.5, "values_are": "means over the cells", "cells_without_a_result": 0, "barrier_standard_error_eV": 0.2, "barrier_standard_error_is": "from these cells' scatter", "chemical_potentials_against_the_elements_eV": {"Si": -0.36, "C": -0.36, "Cu": -0.24, "Al": -0.12}, "cells": [{"contact_face": "(110)", "contact_strains_percent": [-2.1, -4.0], "area_angstrom2": 57.4, "formula": "C64Al40Cu18Si63", "electron_barrier_eV": 0.99, "hole_barrier_eV": 1.92, "interface_energy_J_per_m2": 1.52, "rough_electron_barrier_at_the_opposite_face_eV": 2.1, "k_mesh": [4, 4, 1], "largest_force_eV_per_angstrom": 0.111, "relaxation_settled": true, "thickest_mixed_layer_angstrom": 0.0, "contact_atoms": 58, "contact_atoms_over_3.6_angstrom_from_the_semiconductors": 42, "structure_from_the_learned_potential": {"lattice_angstrom": [[-1.538, 7.993, 0.0], [-6.153, -5.329, 0.0], [1.277, 1.405, 37.569]], "species": ["Al", "Al", "Al", "Cu", "Cu", "Cu", "Cu", "Cu", "Cu", "Al", "Al", "Al", "Al", "Al", "Al", "Al", "C", "C", "C", "C", "C", "C", "C", "Si", "Si", "Si", "Si", "Si", "Si", "Si", "C", "C", "C", "C", "C", "C", "C", "Si", "Si", "Si", "Si", "Si", "Si", "Si", "C", "C", "C", "C", "C", "C", "C", "Si", "Si", "Si", "Si", "Si", "Si", "Si", "C", "C", "C", "C", "C", "C", "C", "Si", "Si", "Si", "Si", "Si", "Si", "Si", "C", "C", "C", "C", "C", "C", "C", "Si", "Si", "Si", "Si", "Si", "Si", "Si", "C", "C", "C", "C", "C", "C", "C", "Si", "Si", "Si", "Si", "Si", "Si", "Si", "C", "C", "C", "C", "C", "C", "C", "Si", "Si", "Si", "Si", "Si", "Si", "Si", "C", "C", "C", "C", "C", "C", "C", "Si", "Si", "Si", "Si", "Si", "Si", "Si", "C", "C", "C", "C", "C", "C", "C", "Si", "Si", "Si", "Si", "Si", "Si", "Si", "C", "Al", "Al", "Al", "Al", "Al", "Al", "Al", "Al", "Al", "Cu", "Cu", "Cu", "Cu", "Cu", "Cu", "Al", "Al", "Al", "Al", "Al", "Al", "Al", "Al", "Al", "Al", "Al", "Al", "Cu", "Cu", "Cu", "Cu", "Cu", "Cu", "Al", "Al", "Al", "Al", "Al", "Al", "Al", "Al", "Al"], "cartesian_positions_angstrom": [[-3.414, 0.915, -14.913], [-5.273, -3.424, -14.913], [-2.09, 5.006, -14.846], [-7.412, 2.443, -14.008], [-6.1, 0.352, -14.002], [-4.939, 2.521, -13.999], [-1.986, -0.86, -14.002], [-4.446, -1.324, -13.98], [-4.358, 4.796, -13.98], [-1.399, 1.027, -12.448], [-6.366, -1.736, -12.439], [-3.024, 3.336, -12.437], [-6.174, 3.772, -12.351], [-1.724, 6.096, -12.35], [-4.404, 0.779, -12.349], [-3.077, -1.774, -12.117], [-1.524, 0.884, -10.405], [-3.087, 3.541, -10.403], [-6.16, -1.764, -10.402], [-6.147, 3.57, -10.384], [-1.558, 6.213, -10.384], [-4.605, 0.872, -10.384], [-3.078, -1.778, -10.232], [-6.155, 1.775, -9.82], [-6.156, -3.539, -9.792], [-3.064, 1.769, -9.792], [-1.552, 4.431, -9.791], [-4.64, -0.89, -9.745], [-4.605, 4.42, -9.745], [-1.528, -0.869, -9.745], [-6.154, 1.775, -7.898], [-6.154, -3.548, -7.881], [-3.074, 1.772, -7.882], [-1.546, 4.439, -7.881], [-1.531, -0.88, -7.853], [-4.628, -0.886, -7.853], [-4.613, 4.429, -7.853], [-1.54, 2.664, -7.248], [-6.146, -5.323, -7.246], [-6.165, 0.003, -7.246], [-4.615, 2.653, -7.247], [-4.618, -2.667, -7.24], [-3.079, 0.001, -7.24], [-3.076, 5.328, -7.239], [-4.616, -2.666, -5.342], [-6.159, 0.003, -5.345], [-3.079, -0.0, -5.341], [-4.617, 2.659, -5.345], [0.003, 0.002, -5.345], [-1.54, 2.664, -5.345], [-3.078, 5.329, -5.341], [-6.154, -3.552, -4.724], [-1.54, 4.441, -4.724], [-4.618, -0.888, -4.725], [-6.154, 1.776, -4.722], [-1.537, -0.887, -4.725], [-3.078, 1.775, -4.724], [-4.616, 4.438, -4.725], [-6.153, -3.553, -2.831], [-1.538, 4.441, -2.831], [-4.615, -0.888, -2.831], [-6.153, 1.776, -2.831], [-1.538, -0.888, -2.831], [-3.077, 1.776, -2.831], [-4.615, 4.441, -2.831], [-1.538, 0.888, -2.204], [-3.077, 3.553, -2.204], [-6.153, -1.776, -2.204], [-1.538, 6.217, -2.204], [-3.077, -1.776, -2.204], [-4.615, 0.888, -2.204], [-6.153, 3.553, -2.204], [-1.538, 0.888, -0.317], [-3.077, 3.553, -0.317], [-6.153, -1.776, -0.317], [-1.538, 6.217, -0.317], [-3.077, -1.776, -0.317], [-4.615, 0.888, -0.317], [-6.153, 3.553, -0.317], [-4.615, -2.664, 0.314], [-6.153, 0.0, 0.314], [-3.077, 0.0, 0.314], [-4.615, 2.664, 0.314], [0.0, 0.0, 0.314], [-1.538, 2.664, 0.314], [-3.077, 5.329, 0.314], [-4.615, -2.664, 2.206], [-6.153, 0.0, 2.206], [-3.077, 0.0, 2.206], [-4.615, 2.664, 2.206], [0.0, 0.0, 2.206], [-1.538, 2.664, 2.206], [-3.077, 5.329, 2.206], [-1.538, 0.888, 2.831], [-3.077, 3.553, 2.831], [-6.153, -1.776, 2.831], [-1.538, 6.217, 2.831], [-3.077, -1.776, 2.831], [-4.615, 0.888, 2.831], [-6.153, 3.553, 2.831], [-1.536, 0.89, 4.724], [-3.078, 3.554, 4.722], [-6.155, -1.777, 4.724], [-1.538, 6.216, 4.721], [-3.077, -1.775, 4.723], [-4.612, 0.888, 4.722], [-6.154, 3.556, 4.723], [-6.152, -3.551, 5.353], [-1.54, 4.44, 5.345], [-4.617, -0.89, 5.345], [-6.152, 1.777, 5.338], [-1.537, -0.888, 5.342], [-3.075, 1.778, 5.344], [-4.616, 4.444, 5.347], [-6.153, 1.779, 7.226], [-3.073, 1.781, 7.236], [-1.536, -0.889, 7.237], [-4.62, -0.889, 7.241], [-1.542, 4.439, 7.243], [-4.618, 4.444, 7.248], [-6.149, -3.55, 7.258], [-3.079, 0.002, 7.847], [-6.159, 0.009, 7.853], [-4.617, 2.662, 7.854], [-7.686, 2.659, 7.86], [-3.078, 5.329, 7.864], [-1.538, 2.665, 7.876], [-4.611, -2.659, 7.886], [-3.082, 0.006, 9.731], [-6.168, 0.018, 9.751], [-4.609, 2.655, 9.747], [-7.682, 2.651, 9.77], [-3.078, 5.331, 9.783], [-1.541, 2.659, 9.795], [-4.604, -2.652, 9.831], [-1.551, -0.874, 10.368], [-4.632, -0.855, 10.395], [-6.152, -3.569, 10.403], [-1.527, 4.44, 10.41], [-4.603, 4.418, 10.42], [-6.152, 1.784, 10.433], [-3.08, 1.767, 10.412], [-3.211, 1.674, 12.254], [-4.732, 3.099, 12.628], [-4.574, 0.301, 12.673], [-2.953, 5.217, 12.708], [-1.936, -0.08, 12.71], [-6.641, -1.251, 12.752], [-5.855, -3.748, 12.847], [-6.971, 1.435, 13.731], [-2.326, 2.329, 13.944], [-3.849, -2.116, 14.039], [-6.12, 3.581, 14.774], [-0.779, 0.51, 14.808], [-3.846, 4.098, 14.861], [-5.449, -0.308, 14.855], [-1.582, 4.554, 14.898], [-3.112, 0.059, 14.951], [-6.159, -2.592, 15.668], [-4.586, 1.879, 15.709], [-3.094, 6.312, 15.758], [-4.129, -0.866, 17.05], [-7.199, 2.742, 17.014], [-2.576, 3.602, 17.057], [-6.704, 0.148, 17.044], [-2.076, 0.991, 17.059], [-5.152, 4.527, 17.032], [-4.639, 1.859, 18.38], [-6.175, -2.595, 18.37], [-3.105, 6.291, 18.414], [-5.405, -0.357, 19.179], [-0.79, 0.512, 19.233], [-3.879, 4.069, 19.243], [-3.096, 0.076, 19.251], [-6.182, 3.621, 19.23], [-1.568, 4.515, 19.191], [-3.877, -2.142, 19.995], [-6.948, 1.399, 20.03], [-2.33, 2.294, 19.994], [-1.8, -0.393, 21.431], [-4.897, 3.158, 21.409], [-6.427, -1.279, 21.31], [-4.431, 0.491, 21.409], [-5.906, -3.854, 21.407], [-2.801, 4.905, 21.406]]}, "structure_relaxed_in_r2scan": {"lattice_angstrom": [[-1.538, 7.993, 0.0], [-6.153, -5.329, 0.0], [1.276, 1.386, 37.676]], "species": ["Al", "Al", "Al", "Cu", "Cu", "Cu", "Cu", "Cu", "Cu", "Al", "Al", "Al", "Al", "Al", "Al", "Al", "C", "C", "C", "C", "C", "C", "C", "Si", "Si", "Si", "Si", "Si", "Si", "Si", "C", "C", "C", "C", "C", "C", "C", "Si", "Si", "Si", "Si", "Si", "Si", "Si", "C", "C", "C", "C", "C", "C", "C", "Si", "Si", "Si", "Si", "Si", "Si", "Si", "C", "C", "C", "C", "C", "C", "C", "Si", "Si", "Si", "Si", "Si", "Si", "Si", "C", "C", "C", "C", "C", "C", "C", "Si", "Si", "Si", "Si", "Si", "Si", "Si", "C", "C", "C", "C", "C", "C", "C", "Si", "Si", "Si", "Si", "Si", "Si", "Si", "C", "C", "C", "C", "C", "C", "C", "Si", "Si", "Si", "Si", "Si", "Si", "Si", "C", "C", "C", "C", "C", "C", "C", "Si", "Si", "Si", "Si", "Si", "Si", "Si", "C", "C", "C", "C", "C", "C", "C", "Si", "Si", "Si", "Si", "Si", "Si", "Si", "C", "Al", "Al", "Al", "Al", "Al", "Al", "Al", "Al", "Al", "Cu", "Cu", "Cu", "Cu", "Cu", "Cu", "Al", "Al", "Al", "Al", "Al", "Al", "Al", "Al", "Al", "Al", "Al", "Al", "Cu", "Cu", "Cu", "Cu", "Cu", "Cu", "Al", "Al", "Al", "Al", "Al", "Al", "Al", "Al", "Al"], "cartesian_positions_angstrom": [[-3.57, 0.838, -15.025], [-5.123, -3.514, -15.029], [-2.09, 5.213, -14.991], [-7.415, 2.434, -14.029], [-6.087, 0.343, -14.009], [-4.922, 2.54, -14.011], [-2.02, -0.792, -14.024], [-4.485, -1.393, -13.981], [-4.283, 4.808, -13.973], [-1.421, 1.022, -12.405], [-6.372, -1.733, -12.387], [-3.008, 3.36, -12.388], [-6.162, 3.807, -12.357], [-1.752, 6.05, -12.354], [-4.359, 0.785, -12.35], [-3.073, -1.751, -12.117], [-1.526, 0.882, -10.383], [-3.089, 3.538, -10.374], [-6.162, -1.764, -10.377], [-6.152, 3.577, -10.389], [-1.562, 6.207, -10.385], [-4.601, 0.869, -10.385], [-3.077, -1.778, -10.231], [-6.155, 1.775, -9.831], [-6.158, -3.54, -9.773], [-3.066, 1.768, -9.771], [-1.552, 4.43, -9.769], [-4.638, -0.89, -9.737], [-4.607, 4.421, -9.738], [-1.528, -0.873, -9.737], [-6.154, 1.775, -7.905], [-6.153, -3.55, -7.871], [-3.074, 1.769, -7.87], [-1.545, 4.44, -7.868], [-1.531, -0.885, -7.849], [-4.624, -0.885, -7.849], [-4.617, 4.429, -7.85], [-1.539, 2.663, -7.243], [-6.146, -5.327, -7.246], [-6.161, 0.004, -7.246], [-4.616, 2.654, -7.246], [-4.618, -2.666, -7.237], [-3.077, -0.002, -7.236], [-3.078, 5.326, -7.237], [-4.616, -2.665, -5.339], [-6.158, 0.003, -5.344], [-3.076, -0.001, -5.339], [-4.617, 2.658, -5.345], [0.005, 0.0, -5.344], [-1.538, 2.663, -5.343], [-3.078, 5.327, -5.339], [-6.153, -3.553, -4.723], [-1.54, 4.44, -4.724], [-4.617, -0.887, -4.725], [-6.154, 1.776, -4.721], [-1.536, -0.889, -4.724], [-3.077, 1.775, -4.724], [-4.617, 4.438, -4.725], [-6.153, -3.553, -2.831], [-1.538, 4.441, -2.831], [-4.615, -0.888, -2.831], [-6.153, 1.776, -2.831], [-1.538, -0.888, -2.831], [-3.077, 1.776, -2.831], [-4.615, 4.441, -2.831], [-1.538, 0.888, -2.204], [-3.077, 3.553, -2.204], [-6.153, -1.776, -2.204], [-1.538, 6.217, -2.204], [-3.077, -1.776, -2.204], [-4.615, 0.888, -2.204], [-6.153, 3.553, -2.204], [-1.538, 0.888, -0.317], [-3.077, 3.553, -0.317], [-6.153, -1.776, -0.317], [-1.538, 6.217, -0.317], [-3.077, -1.776, -0.317], [-4.615, 0.888, -0.317], [-6.153, 3.553, -0.317], [-4.615, -2.664, 0.314], [-6.153, 0.0, 0.314], [-3.077, 0.0, 0.314], [-4.615, 2.664, 0.314], [0.0, 0.0, 0.314], [-1.538, 2.664, 0.314], [-3.077, 5.329, 0.314], [-4.615, -2.664, 2.206], [-6.153, 0.0, 2.206], [-3.077, 0.0, 2.206], [-4.615, 2.664, 2.206], [0.0, 0.0, 2.206], [-1.538, 2.664, 2.206], [-3.077, 5.329, 2.206], [-1.538, 0.888, 2.831], [-3.077, 3.553, 2.831], [-6.153, -1.776, 2.831], [-1.538, 6.217, 2.831], [-3.077, -1.776, 2.831], [-4.615, 0.888, 2.831], [-6.153, 3.553, 2.831], [-1.537, 0.886, 4.724], [-3.082, 3.552, 4.722], [-6.158, -1.779, 4.723], [-1.541, 6.212, 4.719], [-3.079, -1.778, 4.721], [-4.616, 0.885, 4.72], [-6.156, 3.553, 4.722], [-6.154, -3.554, 5.35], [-1.545, 4.436, 5.342], [-4.619, -0.893, 5.339], [-6.155, 1.774, 5.331], [-1.54, -0.894, 5.339], [-3.076, 1.775, 5.338], [-4.619, 4.442, 5.346], [-6.156, 1.772, 7.212], [-3.076, 1.775, 7.225], [-1.541, -0.898, 7.23], [-4.624, -0.895, 7.229], [-1.549, 4.432, 7.237], [-4.622, 4.44, 7.244], [-6.153, -3.556, 7.25], [-3.085, -0.004, 7.838], [-6.165, 0.001, 7.842], [-4.621, 2.655, 7.843], [-7.688, 2.65, 7.849], [-3.082, 5.323, 7.868], [-1.542, 2.657, 7.873], [-4.616, -2.662, 7.884], [-3.091, 0.009, 9.712], [-6.173, 0.004, 9.725], [-4.617, 2.644, 9.726], [-7.682, 2.641, 9.743], [-3.086, 5.325, 9.799], [-1.543, 2.652, 9.785], [-4.616, -2.657, 9.809], [-1.554, -0.858, 10.352], [-4.634, -0.854, 10.394], [-6.154, -3.588, 10.402], [-1.522, 4.434, 10.407], [-4.628, 4.401, 10.422], [-6.153, 1.763, 10.396], [-3.086, 1.769, 10.393], [-3.227, 1.668, 12.249], [-4.719, 3.134, 12.675], [-4.582, 0.304, 12.668], [-2.917, 5.25, 12.845], [-1.92, -0.027, 12.706], [-6.632, -1.266, 12.813], [-5.825, -3.766, 12.847], [-6.923, 1.459, 13.717], [-2.338, 2.339, 13.963], [-3.87, -2.092, 14.064], [-6.127, 3.592, 14.836], [-0.783, 0.536, 14.834], [-3.851, 4.12, 14.901], [-5.425, -0.296, 14.875], [-1.573, 4.566, 14.967], [-3.087, 0.077, 14.986], [-6.155, -2.567, 15.718], [-4.6, 1.875, 15.72], [-3.093, 6.328, 15.82], [-4.104, -0.854, 17.065], [-7.206, 2.73, 17.06], [-2.584, 3.604, 17.09], [-6.675, 0.158, 17.06], [-2.063, 1.02, 17.098], [-5.158, 4.545, 17.072], [-4.61, 1.871, 18.378], [-6.156, -2.586, 18.458], [-3.112, 6.294, 18.469], [-5.389, -0.335, 19.217], [-0.785, 0.511, 19.277], [-3.874, 4.062, 19.285], [-3.088, 0.081, 19.262], [-6.173, 3.627, 19.252], [-1.562, 4.526, 19.213], [-3.854, -2.137, 20.02], [-6.94, 1.413, 20.026], [-2.329, 2.296, 20.023], [-1.786, -0.4, 21.505], [-4.869, 3.147, 21.485], [-6.441, -1.262, 21.351], [-4.395, 0.481, 21.469], [-5.903, -3.86, 21.47], [-2.8, 4.914, 21.469]]}}, {"contact_face": "(110)", "contact_strains_percent": [-3.9, -5.7], "area_angstrom2": 73.8, "formula": "C81Al49Cu24Si81", "electron_barrier_eV": 1.38, "hole_barrier_eV": 1.53, "interface_energy_J_per_m2": 1.35, "rough_electron_barrier_at_the_opposite_face_eV": 2.0, "k_mesh": [4, 4, 1], "largest_force_eV_per_angstrom": 0.108, "relaxation_settled": true, "thickest_mixed_layer_angstrom": 0.0, "contact_atoms": 73, "contact_atoms_over_3.6_angstrom_from_the_semiconductors": 55, "structure_from_the_learned_potential": {"lattice_angstrom": [[9.23, 0.0, 0.0], [-4.615, 7.993, 0.0], [3.844, 0.363, 37.381]], "species": ["Al", "Al", "Al", "Al", "Cu", "Al", "Cu", "Cu", "Cu", "Cu", "Cu", "Cu", "Al", "Al", "Al", "Al", "Cu", "Al", "Al", "Al", "Al", "C", "C", "C", "C", "C", "C", "C", "C", "C", "Si", "Si", "Si", "Si", "Si", "Si", "Si", "Si", "Si", "C", "C", "C", "C", "C", "C", "C", "C", "C", "Si", "Si", "Si", "Si", "Si", "Si", "Si", "Si", "Si", "C", "C", "C", "C", "C", "C", "C", "C", "C", "Si", "Si", "Si", "Si", "Si", "Si", "Si", "Si", "Si", "C", "C", "C", "C", "C", "C", "C", "C", "C", "Si", "Si", "Si", "Si", "Si", "Si", "Si", "Si", "Si", "C", "C", "C", "C", "C", "C", "C", "C", "C", "Si", "Si", "Si", "Si", "Si", "Si", "Si", "Si", "Si", "C", "C", "C", "C", "C", "C", "C", "C", "C", "Si", "Si", "Si", "Si", "Si", "Si", "Si", "Si", "Si", "C", "C", "C", "C", "C", "C", "C", "C", "C", "Si", "Si", "Si", "Si", "Si", "Si", "Si", "Si", "Si", "C", "C", "C", "C", "C", "C", "C", "C", "C", "Si", "Si", "Si", "Si", "Si", "Si", "Si", "Si", "Si", "C", "C", "C", "C", "C", "C", "C", "C", "C", "Si", "Si", "Si", "Si", "Si", "Si", "Si", "Si", "Si", "Al", "Al", "Al", "Al", "Al", "Cu", "Al", "Al", "Al", "Cu", "Al", "Cu", "Cu", "Cu", "Cu", "Cu", "Cu", "Al", "Al", "Al", "Al", "Al", "Al", "Al", "Al", "Al", "Al", "Al", "Al", "Al", "Al", "Al", "Cu", "Cu", "Cu", "Cu", "Cu", "Cu", "Cu", "Cu", "Al", "Al", "Al", "Al", "Al", "Al", "Al", "Al", "Al", "Al", "Al", "Al"], "cartesian_positions_angstrom": [[2.244, 4.904, -14.905], [-0.017, 0.901, -14.816], [-2.385, 4.832, -14.825], [4.051, 2.18, -14.486], [6.112, 0.83, -14.132], [-0.729, 7.477, -14.376], [-0.052, 5.07, -14.112], [-3.266, 7.013, -14.111], [3.255, 6.963, -13.96], [-1.381, 2.756, -13.953], [4.531, 4.655, -14.01], [1.37, 2.748, -14.007], [1.312, 6.396, -12.469], [6.014, 3.353, -12.449], [1.819, 0.794, -12.436], [7.699, 0.861, -12.337], [-1.498, 6.372, -12.407], [3.093, 3.42, -12.354], [-0.024, 3.629, -12.233], [4.786, 6.217, -12.226], [4.543, 0.887, -12.223], [1.529, 6.227, -10.44], [1.542, 0.889, -10.415], [6.141, 3.537, -10.428], [7.702, 0.886, -10.371], [-1.545, 6.214, -10.394], [3.07, 3.556, -10.376], [-0.002, 3.555, -10.319], [4.619, 6.214, -10.314], [4.62, 0.887, -10.274], [0.014, 1.768, -9.78], [3.064, 7.099, -9.789], [-1.561, 4.455, -9.8], [-0.018, 7.086, -9.774], [-3.053, 7.107, -9.774], [1.539, 4.46, -9.788], [4.617, 4.428, -9.777], [3.067, 1.776, -9.759], [6.16, 1.778, -9.76], [0.004, 1.772, -7.876], [3.069, 7.104, -7.881], [1.54, 4.448, -7.88], [-1.548, 4.439, -7.882], [4.615, 4.433, -7.874], [-3.075, 7.111, -7.868], [-0.0, 7.097, -7.866], [6.162, 1.779, -7.863], [3.07, 1.78, -7.862], [-4.617, 7.991, -7.247], [-3.078, 5.33, -7.247], [-1.534, 2.668, -7.246], [3.076, 5.329, -7.247], [1.535, 7.99, -7.244], [-0.006, 5.325, -7.248], [1.535, 2.669, -7.243], [3.077, -0.001, -7.241], [4.616, 2.662, -7.24], [-0.003, -0.001, -5.346], [7.694, 2.665, -5.344], [6.151, 5.329, -5.346], [-1.538, 7.994, -5.341], [1.536, 2.667, -5.344], [-0.003, 5.326, -5.346], [1.537, 7.993, -5.344], [4.615, 2.663, -5.342], [3.077, 5.328, -5.347], [3.075, 7.104, -4.725], [6.155, 1.776, -4.725], [4.615, 4.44, -4.725], [-3.078, 7.105, -4.726], [-0.0, 1.776, -4.725], [-1.54, 4.44, -4.725], [-0.001, 7.103, -4.725], [3.076, 1.776, -4.724], [1.537, 4.442, -4.725], [3.077, 7.105, -2.831], [6.153, 1.776, -2.831], [4.615, 4.441, -2.831], [-3.077, 7.105, -2.831], [0.0, 1.776, -2.831], [-1.538, 4.441, -2.831], [0.0, 7.105, -2.831], [3.077, 1.776, -2.831], [1.538, 4.441, -2.831], [1.538, 6.217, -2.204], [4.615, 0.888, -2.204], [3.077, 3.553, -2.204], [4.615, 6.217, -2.204], [7.692, 0.888, -2.204], [6.153, 3.553, -2.204], [-1.538, 6.217, -2.204], [1.538, 0.888, -2.204], [0.0, 3.553, -2.204], [1.538, 6.217, -0.317], [4.615, 0.888, -0.317], [3.077, 3.553, -0.317], [4.615, 6.217, -0.317], [7.692, 0.888, -0.317], [6.153, 3.553, -0.317], [-1.538, 6.217, -0.317], [1.538, 0.888, -0.317], [0.0, 3.553, -0.317], [0.0, 0.0, 0.314], [7.692, 2.664, 0.314], [6.153, 5.329, 0.314], [-1.538, 7.993, 0.314], [1.538, 2.664, 0.314], [0.0, 5.329, 0.314], [1.538, 7.993, 0.314], [4.615, 2.664, 0.314], [3.077, 5.329, 0.314], [0.0, 0.0, 2.206], [7.692, 2.664, 2.206], [6.153, 5.329, 2.206], [-1.538, 7.993, 2.206], [1.538, 2.664, 2.206], [0.0, 5.329, 2.206], [1.538, 7.993, 2.206], [4.615, 2.664, 2.206], [3.077, 5.329, 2.206], [1.538, 6.217, 2.831], [4.615, 0.888, 2.831], [3.077, 3.553, 2.831], [4.615, 6.217, 2.831], [7.692, 0.888, 2.831], [6.153, 3.553, 2.831], [-1.538, 6.217, 2.831], [1.538, 0.888, 2.831], [0.0, 3.553, 2.831], [1.537, 6.217, 4.722], [4.614, 0.889, 4.722], [3.078, 3.552, 4.722], [4.616, 6.217, 4.719], [7.693, 0.891, 4.72], [6.154, 3.555, 4.718], [-1.54, 6.219, 4.72], [1.537, 0.89, 4.721], [-0.001, 3.552, 4.72], [3.078, 7.107, 5.341], [6.154, 1.78, 5.344], [4.617, 4.442, 5.347], [-3.078, 7.108, 5.349], [0.001, 1.777, 5.354], [-1.538, 4.442, 5.345], [-0.004, 7.106, 5.349], [3.074, 1.775, 5.351], [1.538, 4.438, 5.346], [3.079, 7.108, 7.225], [6.157, 1.782, 7.231], [-1.536, 4.444, 7.231], [4.622, 4.442, 7.237], [1.54, 4.434, 7.236], [-3.08, 7.111, 7.237], [3.072, 1.771, 7.244], [-0.008, 7.108, 7.241], [0.001, 1.778, 7.248], [1.541, 7.996, 7.847], [3.076, 5.333, 7.849], [4.612, 2.66, 7.858], [0.003, 5.325, 7.859], [-3.066, 5.341, 7.867], [-1.536, 2.674, 7.872], [4.613, 7.993, 7.881], [1.54, 2.66, 7.887], [-1.552, 7.992, 7.89], [6.152, 0.007, 9.732], [3.077, 5.336, 9.736], [4.606, 2.656, 9.75], [-3.056, 5.348, 9.755], [0.013, 5.322, 9.756], [-1.538, 2.686, 9.771], [4.6, 7.992, 9.775], [1.544, 2.653, 9.799], [-1.569, 7.984, 9.807], [4.625, 4.442, 10.326], [-0.002, 7.105, 10.338], [6.152, 1.786, 10.373], [3.058, 7.105, 10.4], [1.559, 4.439, 10.4], [-1.528, 4.46, 10.432], [-0.013, 1.776, 10.437], [3.088, 1.769, 10.459], [-3.121, 7.099, 10.511], [4.97, 4.749, 12.671], [0.327, 7.152, 12.755], [6.246, 1.641, 12.836], [1.756, 4.586, 12.886], [-0.205, 1.551, 12.939], [-3.412, 7.185, 12.96], [3.026, 7.16, 12.975], [3.393, 1.517, 13.034], [-1.214, 4.717, 13.023], [4.914, 3.02, 14.474], [-1.478, 7.149, 14.659], [0.301, 3.379, 14.507], [3.545, 5.3, 14.52], [1.538, 1.113, 14.602], [6.213, 5.205, 14.684], [0.913, 5.912, 14.809], [5.495, 0.438, 14.871], [7.259, 2.851, 15.105], [4.718, 7.295, 15.285], [2.61, 3.155, 15.312], [-2.218, 5.925, 16.91], [0.22, 1.896, 16.622], [2.542, 5.904, 16.702], [4.817, 1.911, 16.758], [2.533, 0.641, 16.865], [0.194, 4.537, 16.713], [7.194, 0.605, 16.756], [4.805, 4.531, 16.625], [4.829, 7.291, 18.041], [7.155, 3.22, 17.935], [0.222, 7.26, 17.525], [2.513, 3.226, 18.02], [1.336, 1.253, 19.018], [-0.843, 5.33, 18.829], [5.977, 1.233, 18.905], [3.688, 5.221, 18.824], [-2.019, 7.296, 19.019], [0.198, 3.242, 18.891], [2.464, 7.205, 18.828], [4.847, 3.25, 18.9], [3.671, 1.31, 19.888], [1.414, 5.208, 19.849], [8.264, 1.234, 19.951], [6.018, 5.256, 19.747], [-3.297, 7.878, 21.179], [-0.945, 4.09, 20.928], [1.4, 7.892, 20.976], [3.666, 3.822, 21.256], [1.274, 2.596, 21.209], [-0.905, 6.679, 21.272], [6.033, 2.636, 21.009], [3.758, 6.458, 20.904]]}, "structure_relaxed_in_r2scan": {"lattice_angstrom": [[9.23, 0.0, 0.0], [-4.615, 7.993, 0.0], [3.729, 0.368, 37.389]], "species": ["Al", "Al", "Al", "Al", "Cu", "Al", "Cu", "Cu", "Cu", "Cu", "Cu", "Cu", "Al", "Al", "Al", "Al", "Cu", "Al", "Al", "Al", "Al", "C", "C", "C", "C", "C", "C", "C", "C", "C", "Si", "Si", "Si", "Si", "Si", "Si", "Si", "Si", "Si", "C", "C", "C", "C", "C", "C", "C", "C", "C", "Si", "Si", "Si", "Si", "Si", "Si", "Si", "Si", "Si", "C", "C", "C", "C", "C", "C", "C", "C", "C", "Si", "Si", "Si", "Si", "Si", "Si", "Si", "Si", "Si", "C", "C", "C", "C", "C", "C", "C", "C", "C", "Si", "Si", "Si", "Si", "Si", "Si", "Si", "Si", "Si", "C", "C", "C", "C", "C", "C", "C", "C", "C", "Si", "Si", "Si", "Si", "Si", "Si", "Si", "Si", "Si", "C", "C", "C", "C", "C", "C", "C", "C", "C", "Si", "Si", "Si", "Si", "Si", "Si", "Si", "Si", "Si", "C", "C", "C", "C", "C", "C", "C", "C", "C", "Si", "Si", "Si", "Si", "Si", "Si", "Si", "Si", "Si", "C", "C", "C", "C", "C", "C", "C", "C", "C", "Si", "Si", "Si", "Si", "Si", "Si", "Si", "Si", "Si", "C", "C", "C", "C", "C", "C", "C", "C", "C", "Si", "Si", "Si", "Si", "Si", "Si", "Si", "Si", "Si", "Al", "Al", "Al", "Al", "Al", "Cu", "Al", "Al", "Al", "Cu", "Al", "Cu", "Cu", "Cu", "Cu", "Cu", "Cu", "Al", "Al", "Al", "Al", "Al", "Al", "Al", "Al", "Al", "Al", "Al", "Al", "Al", "Al", "Al", "Cu", "Cu", "Cu", "Cu", "Cu", "Cu", "Cu", "Cu", "Al", "Al", "Al", "Al", "Al", "Al", "Al", "Al", "Al", "Al", "Al", "Al"], "cartesian_positions_angstrom": [[2.265, 4.905, -14.931], [-0.063, 0.902, -14.835], [-2.351, 4.872, -14.847], [3.995, 2.182, -14.379], [6.113, 0.864, -14.176], [-0.738, 7.45, -14.342], [-0.016, 5.05, -14.126], [-3.286, 7.024, -14.105], [3.264, 6.96, -13.962], [-1.357, 2.788, -13.957], [4.561, 4.667, -14.04], [1.354, 2.748, -14.019], [1.322, 6.4, -12.454], [6.042, 3.379, -12.43], [1.831, 0.79, -12.427], [7.661, 0.866, -12.333], [-1.503, 6.351, -12.354], [3.068, 3.479, -12.337], [-0.038, 3.634, -12.207], [4.797, 6.215, -12.208], [4.584, 0.851, -12.208], [1.53, 6.226, -10.433], [1.546, 0.884, -10.418], [6.14, 3.537, -10.416], [7.7, 0.885, -10.374], [-1.546, 6.21, -10.363], [3.068, 3.559, -10.374], [-0.003, 3.551, -10.308], [4.619, 6.213, -10.307], [4.619, 0.885, -10.276], [0.013, 1.765, -9.774], [3.066, 7.099, -9.777], [-1.558, 4.45, -9.78], [-0.015, 7.082, -9.761], [-3.056, 7.105, -9.76], [1.533, 4.461, -9.771], [4.619, 4.429, -9.762], [3.067, 1.776, -9.754], [6.162, 1.777, -9.752], [0.005, 1.77, -7.876], [3.069, 7.104, -7.877], [1.541, 4.448, -7.876], [-1.549, 4.437, -7.875], [4.615, 4.432, -7.871], [-3.074, 7.11, -7.864], [-0.0, 7.099, -7.863], [6.16, 1.778, -7.862], [3.072, 1.78, -7.865], [-4.616, 7.991, -7.245], [-3.078, 5.329, -7.241], [-1.534, 2.665, -7.243], [3.076, 5.329, -7.243], [1.537, 7.99, -7.239], [-0.005, 5.326, -7.244], [1.536, 2.668, -7.242], [3.076, -0.0, -7.235], [4.616, 2.663, -7.236], [-0.004, -0.001, -5.347], [7.694, 2.664, -5.347], [6.151, 5.33, -5.344], [-1.538, 7.994, -5.34], [1.536, 2.668, -5.346], [-0.003, 5.325, -5.346], [1.538, 7.994, -5.344], [4.615, 2.663, -5.342], [3.077, 5.329, -5.346], [3.076, 7.105, -4.72], [6.155, 1.776, -4.72], [4.615, 4.44, -4.721], [-3.078, 7.106, -4.722], [-0.0, 1.775, -4.721], [-1.54, 4.44, -4.722], [0.0, 7.103, -4.721], [3.075, 1.777, -4.72], [1.537, 4.442, -4.721], [3.077, 7.105, -2.831], [6.153, 1.776, -2.831], [4.615, 4.441, -2.831], [-3.077, 7.105, -2.831], [0.0, 1.776, -2.831], [-1.538, 4.441, -2.831], [0.0, 7.105, -2.831], [3.077, 1.776, -2.831], [1.538, 4.441, -2.831], [1.538, 6.217, -2.204], [4.615, 0.888, -2.204], [3.077, 3.553, -2.204], [4.615, 6.217, -2.204], [7.692, 0.888, -2.204], [6.153, 3.553, -2.204], [-1.538, 6.217, -2.204], [1.538, 0.888, -2.204], [0.0, 3.553, -2.204], [1.538, 6.217, -0.317], [4.615, 0.888, -0.317], [3.077, 3.553, -0.317], [4.615, 6.217, -0.317], [7.692, 0.888, -0.317], [6.153, 3.553, -0.317], [-1.538, 6.217, -0.317], [1.538, 0.888, -0.317], [0.0, 3.553, -0.317], [0.0, 0.0, 0.314], [7.692, 2.664, 0.314], [6.153, 5.329, 0.314], [-1.538, 7.993, 0.314], [1.538, 2.664, 0.314], [0.0, 5.329, 0.314], [1.538, 7.993, 0.314], [4.615, 2.664, 0.314], [3.077, 5.329, 0.314], [0.0, 0.0, 2.206], [7.692, 2.664, 2.206], [6.153, 5.329, 2.206], [-1.538, 7.993, 2.206], [1.538, 2.664, 2.206], [0.0, 5.329, 2.206], [1.538, 7.993, 2.206], [4.615, 2.664, 2.206], [3.077, 5.329, 2.206], [1.538, 6.217, 2.831], [4.615, 0.888, 2.831], [3.077, 3.553, 2.831], [4.615, 6.217, 2.831], [7.692, 0.888, 2.831], [6.153, 3.553, 2.831], [-1.538, 6.217, 2.831], [1.538, 0.888, 2.831], [0.0, 3.553, 2.831], [1.54, 6.217, 4.725], [4.616, 0.89, 4.725], [3.081, 3.553, 4.724], [4.619, 6.216, 4.721], [7.696, 0.893, 4.723], [6.157, 3.555, 4.72], [-1.539, 6.219, 4.722], [1.541, 0.89, 4.724], [0.001, 3.552, 4.722], [3.082, 7.108, 5.338], [6.157, 1.78, 5.342], [4.62, 4.442, 5.345], [-3.076, 7.109, 5.346], [0.005, 1.779, 5.351], [-1.534, 4.444, 5.342], [-0.002, 7.106, 5.346], [3.076, 1.777, 5.35], [1.54, 4.438, 5.346], [3.083, 7.111, 7.225], [6.16, 1.781, 7.232], [-1.532, 4.447, 7.232], [4.624, 4.446, 7.238], [1.543, 4.438, 7.24], [-3.077, 7.111, 7.239], [3.076, 1.772, 7.246], [-0.005, 7.11, 7.242], [0.002, 1.779, 7.25], [1.544, 7.996, 7.844], [3.079, 5.336, 7.849], [4.614, 2.663, 7.852], [0.007, 5.328, 7.86], [-3.062, 5.341, 7.865], [-1.533, 2.677, 7.866], [4.616, 7.995, 7.876], [1.544, 2.663, 7.886], [-1.549, 7.994, 7.888], [6.159, 0.01, 9.733], [3.087, 5.336, 9.744], [4.61, 2.659, 9.746], [-3.052, 5.35, 9.759], [0.017, 5.326, 9.764], [-1.528, 2.689, 9.772], [4.61, 7.998, 9.774], [1.551, 2.661, 9.81], [-1.559, 7.99, 9.81], [4.636, 4.44, 10.322], [0.006, 7.112, 10.339], [6.157, 1.789, 10.353], [3.069, 7.111, 10.39], [1.564, 4.449, 10.404], [-1.526, 4.463, 10.422], [-0.008, 1.776, 10.418], [3.098, 1.772, 10.449], [-3.113, 7.105, 10.496], [4.957, 4.731, 12.675], [0.34, 7.179, 12.775], [6.226, 1.703, 12.811], [1.709, 4.641, 12.901], [-0.192, 1.58, 12.911], [-3.418, 7.197, 12.916], [3.041, 7.157, 12.944], [3.383, 1.524, 13.007], [-1.227, 4.715, 13.006], [4.877, 3.032, 14.488], [-1.492, 7.18, 14.652], [0.268, 3.378, 14.517], [3.543, 5.302, 14.526], [1.544, 1.125, 14.584], [6.221, 5.215, 14.69], [0.862, 5.935, 14.885], [5.585, 0.488, 14.85], [7.213, 2.839, 15.149], [4.735, 7.294, 15.307], [2.569, 3.186, 15.33], [-2.17, 5.897, 16.903], [0.216, 1.882, 16.616], [2.577, 5.859, 16.72], [4.821, 1.898, 16.756], [2.513, 0.638, 16.864], [0.218, 4.494, 16.768], [7.207, 0.582, 16.784], [4.821, 4.509, 16.638], [4.819, 7.258, 18.064], [7.148, 3.204, 17.973], [0.233, 7.227, 17.314], [2.496, 3.211, 18.026], [1.327, 1.238, 18.989], [-0.827, 5.327, 18.866], [5.934, 1.186, 18.916], [3.69, 5.202, 18.86], [-2.028, 7.278, 18.989], [0.177, 3.221, 18.952], [2.434, 7.173, 18.822], [4.844, 3.228, 18.884], [3.638, 1.303, 19.886], [1.415, 5.189, 19.861], [8.23, 1.193, 19.901], [6.023, 5.242, 19.742], [-3.305, 7.886, 21.159], [-0.97, 4.046, 20.974], [1.36, 7.852, 21.0], [3.648, 3.854, 21.243], [1.294, 2.588, 21.196], [-0.96, 6.664, 21.284], [5.972, 2.598, 21.018], [3.721, 6.49, 20.93]]}}], "notes_on_the_results": {"notes": ["the search could add or remove atoms at the chemical potentials given, as if from a reservoir, and the interface energy includes what that gained; had the two crystals been their only source, with pure elements left over, the same cells would give 1.50 J/m², or less if those elements reacted in turn"]}, "run_times": ["structure search with the learned potential PET-MAD, 2 runs (185 to 235 atoms): 913 to 1,096 s each on 16 vCPUs (Intel Xeon).", "r²SCAN relaxation in our DFT code, 2 runs (185 to 235 atoms): 100 to 169 s each on 16 vCPUs (AMD EPYC).", "r²SCAN single point in our DFT code (185 atoms): 811 s on 16 vCPUs (AMD EPYC).", "r²SCAN single point in our DFT code (235 atoms): 257 s on 16 vCPUs (AMD EPYC)."]}